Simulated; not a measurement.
{"formula": "Y3NbPt12", "space_group": "P4/mmm", "property": "relaxed structure and formation energy", "method": {"name": "r²SCAN", "program": "our DFT code", "known_error": "On alloys and other crystals with few anions or none in our tests, it missed measured formation enthalpies by 0.05 eV per atom and volumes by 1.5% on average. Its competing phases and elements may have used any of our builds. Put on one zero, their energies agreed within 0.13 meV per atom in nine of ten, but about one magnetic run in fifty ended in another state."}, "notes": ["A learned potential took the relaxation's first steps, and DFT finished it. No distortion of lower symmetry was looked for, except any that an order of spins or orbitals brings, so the crystal may be unstable against one.", "The values with spin–orbit coupling rest on a further run, with no atom moved. All the others leave it out. In our tests on six compounds, our DFT code and VASP differed by 0.01 eV per atom on average in the coupling's effect on the formation energy.", "The hull is built from a list of measured and predicted phases of these elements, in the same method. Most of those were relaxed by a learned potential and then loosely by DFT, which in a few left the potential's cell as it was.", "In our tests the cohesive energies of 22 transition metals missed by 0.4 eV per atom on average, and a compound carries its elements' errors in proportion.", "The states at the Fermi level are averaged over about 0.1 eV.", "A label such as Y1 counts that element's sites, in the structure's order.", "The formation energy is relative to hcp Y (ferromagnetic in r²SCAN, unlike the real metal; the moments lower that metal by about 40 meV per Y atom), bcc Nb and fcc Pt.", "Our list of phases has no other structure of this formula, so none was compared."], "values": {"formation_energy_eV_per_atom": -0.983, "energy_above_hull_meV_per_atom": 0, "cohesive_energy_eV_per_atom": 6.42, "band_gap_eV": 0.0, "states_at_fermi_level_per_eV_per_atom": 0.43, "unenhanced_sommerfeld_coefficient_mJ_per_K2_per_mol_of_atoms": 1.02, "density_g_per_cm3": 16.69, "volume_Å3_per_atom": 16.8, "magnetic_order": "none", "formation_energy_with_spin_orbit_eV_per_atom": -0.944, "band_gap_with_spin_orbit_eV": 0.0, "states_at_fermi_level_with_spin_orbit_per_eV_per_atom": 0.47, "dimensions_of_bonding": 3, "is_polar": false, "nearest_neighbours_Å": {"Nb–Pt": 2.76, "Pt–Pt": 2.76, "Y–Pt": 2.86}, "neighbours": {"Y1 and Y2": "12 Pt at 2.86 to 2.98 Å [cuboctahedron]", "Nb": "12 Pt (8 at 2.76 and 4 at 2.87 Å) [cuboctahedron]", "Pt1, Pt3 and Pt4": "4 Y at 2.86 to 2.90 Å and 8 Pt at 2.87 to 2.92 Å [cuboctahedron]", "Pt2": "8 Pt at 2.76 Å and 4 Nb at 2.87 Å [cuboctahedron]", "Pt5": "2 Nb at 2.76 Å, 8 Pt (2 at 2.76, 4 at 2.87 and 2 at 2.92 Å) and 2 Y at 2.98 Å [cuboctahedron]"}, "lowest_mixture_of_other_formulas": [{"formula": "YPt3", "space_group": "Pm-3m", "share_of_atoms": 0.75, "formation_energy_eV_per_atom": -1.057, "structure_is_from": "the Materials Project"}, {"formula": "NbPt3", "space_group": "Pmmn", "share_of_atoms": 0.25, "formation_energy_eV_per_atom": -0.724, "structure_is_from": "the Materials Project"}], "energy_above_that_mixture_meV_per_atom": -9}, "structure": {"cell": {"a": 4.064, "c": 16.274}, "sites": [["Y", "1a", 0, 0, 0], ["Y", "2g", 0, 0, 0.2514], ["Nb", "1b", 0, 0, 0.5], ["Pt", "1c", 0.5, 0.5, 0], ["Pt", "1d", 0.5, 0.5, 0.5], ["Pt", "2h", 0.5, 0.5, 0.2563], ["Pt", "4i", 0, 0.5, 0.1273], ["Pt", "4i", 0, 0.5, 0.385]], "relaxed_in": "r²SCAN", "before_relaxation": {"source": "a calculated one from the Alexandria database", "space_group": "P4/mmm", "cell": {"a": 4.092, "c": 16.42}, "sites": [["Y", "1a", 0, 0, 0], ["Y", "2g", 0, 0, 0.2512], ["Nb", "1b", 0, 0, 0.5], ["Pt", "1c", 0.5, 0.5, 0], ["Pt", "1d", 0.5, 0.5, 0.5], ["Pt", "2h", 0.5, 0.5, 0.2561], ["Pt", "4i", 0, 0.5, 0.1271], ["Pt", "4i", 0, 0.5, 0.3847]]}}, "notes_on_the_results": {"notes": ["No lower state came from starting with parallel spins."]}, "run_times": {"relaxation_and_ground_state": ["The learned potential PET-MAD, first guess at the structure, which DFT may not use (16 atoms): 12 s on 4 vCPUs (Intel Xeon).", "Our DFT code, r²SCAN single point, 4 runs (16 atoms): from 15 s (32 k-points, spin-polarised) to 29 s (144 k-points, spin-polarised, light settings) on 4 vCPUs, summing to 87 s.", "Our DFT code, r²SCAN single point (16 atoms, 768 k-points): 21 s on 16 vCPUs (AMD EPYC).", "Our DFT code, r²SCAN relaxation, 2 runs (16 atoms): 12 s (243 k-points, 5 steps) and 27 s (768 k-points, 4 steps) on 16 vCPUs (AMD EPYC).", "Our DFT code, r²SCAN single point with band energies (16 atoms, 196 k-points, bands at 103 k-points): 13 s on 16 vCPUs (AMD EPYC).", "Our DFT code, r²SCAN single point with density of states (16 atoms, 98 k-points, 784-point k-mesh for the density of states): 13 s on 16 vCPUs (AMD EPYC).", "Our DFT code, r²SCAN+SOC single point with density of states (16 atoms, 98 k-points, 784-point k-mesh for the density of states): 45 s on 16 vCPUs (AMD EPYC).", "Together these used 42 vCPU-minutes."]}}